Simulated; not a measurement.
{"series": "On amorphous Al₂O₃ with 7.2 F per nm², a compound of Al hands one Cl to one Al atom, and leaves with one of the surface's halogen atoms", "what_changes": "the ligands that stay", "about": "These values are gathered from the members' own records, and the series may have further members that aren't given here. A pair of members is compared in the methods that have both. The methods disagree on it if two put it in opposite orders, each by more than any stated margin, and it's otherwise too close to tell if one is within that margin. Signs are counted likewise. A percentage is null where the mean size is within the margin. Agreement between methods doesn't show that they're right.", "quantities": [{"quantity": "the barrier from the lowest earlier minimum on the surface to the saddle, in eV", "methods_and_checks": ["A model of a step in thermal atomic layer etching. Materials and reagents are varied systematically, so this pair needn't be a known or workable etch. A star marks what is bound to the surface. Each gas is the one written molecule, though some would condense or form dimers, as those of Al and Ga do strongly. Plane-wave PAW DFT on slabs in the DFT code, with no zero-point terms. A learned potential proposed the structures, r²SCAN+rVV10 converged them, and any other method is a single point on those. This sort missed our check against the temperatures at which chlorosilanes begin to exchange Cl for F on fluoride powders, which tests only an order. Over 14 cases, the path's highest point over the free reagent in r²SCAN+rVV10 put 16 of 22 like pairs (73%) in the measured order, where the mark was 75% and chance gives 50%. No other reagent or sort of surface was tested. Si(CH₃)₄, which doesn't react, lay above SiCl₄ on 5 of the 5 fluorides that have both values, where the mark was 5 of 6. No single step's measured barrier was found. RPBE has no dispersion term, so can put a state that dispersion binds, as it does a large adsorbed molecule, far too high. The methods' agreement is therefore also counted without it. A search with twice the effort and another seed led DFT to a highest saddle or a product over 0.1 eV lower in 8 of 28 repeated cases (by up to 1.19 eV), and to another sort of outcome in 3. On bare oxides alone, it found a lower one in 4 of 7. "], "members": [{"member": "AlCl(CH₃)₂", "note": "F* + AlCl(CH₃)₂ → Cl* + AlF(CH₃)₂. Al goes to a terminal F of the same Al atom. The Al–F bond is already made at the path's start, and its forming may have a barrier. The path starts after a move of one of the surface's F, whose barrier is unknown. In r²SCAN+rVV10 this path's own products lie 1.2 eV above the saddle. No path was converged up to one of its minima, so a higher saddle may lie there. It's on the prepared surface, which can rebuild to a lower form. Its own record lists a doubt.", "r²SCAN+rVV10": 0.8, "HSE06-D3(BJ)": 0.85, "rev-vdW-DF2": 0.73, "RPBE": 0.75, "ωB97M-V": 0.78}, {"member": "AlCl₂(CH₃)", "note": "F* + AlCl₂(CH₃) → Cl* + AlFCl(CH₃). Al goes to a terminal F of the same Al atom. The Al–F bond is already made at the path's start, and its forming may have a barrier. The path starts after a move of one of the surface's F, whose barrier is unknown. In r²SCAN+rVV10 this path's own products lie 1.3 eV above the saddle. It's on the prepared surface, which can rebuild to a lower form. Its own record lists a doubt.", "r²SCAN+rVV10": 0.64, "HSE06-D3(BJ)": 0.7, "rev-vdW-DF2": 0.57, "RPBE": 0.66, "ωB97M-V": 0.62}, {"member": "AlCl₃", "note": "F* + AlCl₃ → Cl* + AlFCl₂. Al goes to a terminal F that isn't bonded to that Al atom. In r²SCAN+rVV10 this path's own products lie 1.1 eV above the saddle. It's on the prepared surface, which can rebuild to a lower form. Its own record lists a doubt. It counts from the gas bound at another site.", "r²SCAN+rVV10": 0.87, "HSE06-D3(BJ)": 0.98, "rev-vdW-DF2": 0.84, "RPBE": 0.89, "ωB97M-V": 0.85}], "agreement": {"margin": 0.03, "all methods but RPBE": {"on_each_member's_sign": {"agree": 3, "disagree": 0}, "on_each_pair's_order": {"agree": 3, "disagree": 0}}, "all methods": {"on_each_member's_sign": {"agree": 3, "disagree": 0}, "on_each_pair's_order": {"agree": 3, "disagree": 0}}, "HSE06-D3(BJ) against r²SCAN+rVV10": {"on_each_member's_sign": {"agree": 3, "disagree": 0}, "on_each_pair's_order": {"agree": 3, "disagree": 0}, "mean_difference": 0.0733, "mean_absolute_difference_as_percent_of_the_mean_size": 9.5, "mean_absolute_difference_in_changes_between_members_as_percent_of_their_mean_size": 26.1}, "rev-vdW-DF2 against r²SCAN+rVV10": {"on_each_member's_sign": {"agree": 3, "disagree": 0}, "on_each_pair's_order": {"agree": 3, "disagree": 0}, "mean_difference": -0.0567, "mean_absolute_difference_as_percent_of_the_mean_size": 7.4, "mean_absolute_difference_in_changes_between_members_as_percent_of_their_mean_size": 17.4}, "ωB97M-V against r²SCAN+rVV10": {"on_each_member's_sign": {"agree": 3, "disagree": 0}, "on_each_pair's_order": {"agree": 3, "disagree": 0}, "mean_difference": -0.02, "mean_absolute_difference_as_percent_of_the_mean_size": 2.6, "mean_absolute_difference_in_changes_between_members_as_percent_of_their_mean_size": 0.0}, "RPBE against r²SCAN+rVV10": {"on_each_member's_sign": {"agree": 3, "disagree": 0}, "on_each_pair's_order": {"agree": 3, "disagree": 0}, "mean_difference": -0.00333, "mean_absolute_difference_as_percent_of_the_mean_size": 3.9, "mean_absolute_difference_in_changes_between_members_as_percent_of_their_mean_size": 30.4}}}, {"quantity": "the largest rise on the whole way from the reactants to the products, any desorption included, in eV", "methods_and_checks": ["A model of a step in thermal atomic layer etching. Materials and reagents are varied systematically, so this pair needn't be a known or workable etch. A star marks what is bound to the surface. Each gas is the one written molecule, though some would condense or form dimers, as those of Al and Ga do strongly. Plane-wave PAW DFT on slabs in the DFT code, with no zero-point terms. A learned potential proposed the structures, r²SCAN+rVV10 converged them, and any other method is a single point on those. This sort missed our check against the temperatures at which chlorosilanes begin to exchange Cl for F on fluoride powders, which tests only an order. Over 14 cases, the path's highest point over the free reagent in r²SCAN+rVV10 put 16 of 22 like pairs (73%) in the measured order, where the mark was 75% and chance gives 50%. No other reagent or sort of surface was tested. Si(CH₃)₄, which doesn't react, lay above SiCl₄ on 5 of the 5 fluorides that have both values, where the mark was 5 of 6. No single step's measured barrier was found. RPBE has no dispersion term, so can put a state that dispersion binds, as it does a large adsorbed molecule, far too high. The methods' agreement is therefore also counted without it. A search with twice the effort and another seed led DFT to a highest saddle or a product over 0.1 eV lower in 8 of 28 repeated cases (by up to 1.19 eV), and to another sort of outcome in 3. On bare oxides alone, it found a lower one in 4 of 7. "], "members": [{"member": "AlCl(CH₃)₂", "note": "F* + AlCl(CH₃)₂ → Cl* + AlF(CH₃)₂. Al goes to a terminal F of the same Al atom. The Al–F bond is already made at the path's start, and its forming may have a barrier. The path starts after a move of one of the surface's F, whose barrier is unknown. In r²SCAN+rVV10 this path's own products lie 1.2 eV above the saddle. No path was converged up to one of its minima, so a higher saddle may lie there. It's on the prepared surface, which can rebuild to a lower form. Its own record lists a doubt.", "r²SCAN+rVV10": 2.0, "HSE06-D3(BJ)": 2.01, "rev-vdW-DF2": 1.71, "RPBE": 0.99, "ωB97M-V": 1.94}, {"member": "AlCl₂(CH₃)", "note": "F* + AlCl₂(CH₃) → Cl* + AlFCl(CH₃). Al goes to a terminal F of the same Al atom. The Al–F bond is already made at the path's start, and its forming may have a barrier. The path starts after a move of one of the surface's F, whose barrier is unknown. In r²SCAN+rVV10 this path's own products lie 1.3 eV above the saddle. It's on the prepared surface, which can rebuild to a lower form. Its own record lists a doubt.", "r²SCAN+rVV10": 1.95, "HSE06-D3(BJ)": 1.96, "rev-vdW-DF2": 1.64, "RPBE": 0.93, "ωB97M-V": 1.89}, {"member": "AlCl₃", "note": "F* + AlCl₃ → Cl* + AlFCl₂. Al goes to a terminal F that isn't bonded to that Al atom. In r²SCAN+rVV10 this path's own products lie 1.1 eV above the saddle. It's on the prepared surface, which can rebuild to a lower form. Its own record lists a doubt. It counts from the gas bound at another site.", "r²SCAN+rVV10": 2.01, "HSE06-D3(BJ)": 2.03, "rev-vdW-DF2": 1.7, "RPBE": 0.99, "ωB97M-V": 1.95}], "agreement": {"margin": 0.03, "all methods but RPBE": {"on_each_member's_sign": {"agree": 3, "disagree": 0}, "on_each_pair's_order": {"agree": 2, "disagree": 0, "too_close_to_tell": 1}}, "all methods": {"on_each_member's_sign": {"agree": 3, "disagree": 0}, "on_each_pair's_order": {"agree": 2, "disagree": 0, "too_close_to_tell": 1}}, "HSE06-D3(BJ) against r²SCAN+rVV10": {"on_each_member's_sign": {"agree": 3, "disagree": 0}, "on_each_pair's_order": {"agree": 2, "disagree": 0, "too_close_to_tell": 1}, "mean_difference": 0.0133, "mean_absolute_difference_as_percent_of_the_mean_size": 0.7, "mean_absolute_difference_in_changes_between_members_as_percent_of_their_mean_size": 16.7}, "rev-vdW-DF2 against r²SCAN+rVV10": {"on_each_member's_sign": {"agree": 3, "disagree": 0}, "on_each_pair's_order": {"agree": 2, "disagree": 0, "too_close_to_tell": 1}, "mean_difference": -0.303, "mean_absolute_difference_as_percent_of_the_mean_size": 15.3, "mean_absolute_difference_in_changes_between_members_as_percent_of_their_mean_size": 33.3}, "ωB97M-V against r²SCAN+rVV10": {"on_each_member's_sign": {"agree": 3, "disagree": 0}, "on_each_pair's_order": {"agree": 2, "disagree": 0, "too_close_to_tell": 1}, "mean_difference": -0.06, "mean_absolute_difference_as_percent_of_the_mean_size": 3.0, "mean_absolute_difference_in_changes_between_members_as_percent_of_their_mean_size": 0.0}, "RPBE against r²SCAN+rVV10": {"on_each_member's_sign": {"agree": 3, "disagree": 0}, "on_each_pair's_order": {"agree": 2, "disagree": 0, "too_close_to_tell": 1}, "mean_difference": -1.02, "mean_absolute_difference_as_percent_of_the_mean_size": 51.2, "mean_absolute_difference_in_changes_between_members_as_percent_of_their_mean_size": 16.7}}}, {"quantity": "the saddle's energy from the gas, in eV", "methods_and_checks": ["A model of a step in thermal atomic layer etching. Materials and reagents are varied systematically, so this pair needn't be a known or workable etch. A star marks what is bound to the surface. Each gas is the one written molecule, though some would condense or form dimers, as those of Al and Ga do strongly. Plane-wave PAW DFT on slabs in the DFT code, with no zero-point terms. A learned potential proposed the structures, r²SCAN+rVV10 converged them, and any other method is a single point on those. This sort missed our check against the temperatures at which chlorosilanes begin to exchange Cl for F on fluoride powders, which tests only an order. Over 14 cases, the path's highest point over the free reagent in r²SCAN+rVV10 put 16 of 22 like pairs (73%) in the measured order, where the mark was 75% and chance gives 50%. No other reagent or sort of surface was tested. Si(CH₃)₄, which doesn't react, lay above SiCl₄ on 5 of the 5 fluorides that have both values, where the mark was 5 of 6. No single step's measured barrier was found. RPBE has no dispersion term, so can put a state that dispersion binds, as it does a large adsorbed molecule, far too high. The methods' agreement is therefore also counted without it. A search with twice the effort and another seed led DFT to a highest saddle or a product over 0.1 eV lower in 8 of 28 repeated cases (by up to 1.19 eV), and to another sort of outcome in 3. On bare oxides alone, it found a lower one in 4 of 7. "], "members": [{"member": "AlCl(CH₃)₂", "note": "F* + AlCl(CH₃)₂ → Cl* + AlF(CH₃)₂. Al goes to a terminal F of the same Al atom. The Al–F bond is already made at the path's start, and its forming may have a barrier. The path starts after a move of one of the surface's F, whose barrier is unknown. In r²SCAN+rVV10 this path's own products lie 1.2 eV above the saddle. No path was converged up to one of its minima, so a higher saddle may lie there. It's on the prepared surface, which can rebuild to a lower form. Its own record lists a doubt.", "r²SCAN+rVV10": -1.18, "HSE06-D3(BJ)": -1.18, "rev-vdW-DF2": -0.98, "RPBE": -0.16, "ωB97M-V": -1.18}, {"member": "AlCl₂(CH₃)", "note": "F* + AlCl₂(CH₃) → Cl* + AlFCl(CH₃). Al goes to a terminal F of the same Al atom. The Al–F bond is already made at the path's start, and its forming may have a barrier. The path starts after a move of one of the surface's F, whose barrier is unknown. In r²SCAN+rVV10 this path's own products lie 1.3 eV above the saddle. It's on the prepared surface, which can rebuild to a lower form. Its own record lists a doubt.", "r²SCAN+rVV10": -1.31, "HSE06-D3(BJ)": -1.3, "rev-vdW-DF2": -1.08, "RPBE": -0.21, "ωB97M-V": -1.3}, {"member": "AlCl₃", "note": "F* + AlCl₃ → Cl* + AlFCl₂. Al goes to a terminal F that isn't bonded to that Al atom. In r²SCAN+rVV10 this path's own products lie 1.1 eV above the saddle. It's on the prepared surface, which can rebuild to a lower form. Its own record lists a doubt.", "r²SCAN+rVV10": -1.14, "HSE06-D3(BJ)": -1.09, "rev-vdW-DF2": -0.86, "RPBE": -0.03, "ωB97M-V": -1.12}], "agreement": {"margin": 0.03, "all methods but RPBE": {"on_each_member's_sign": {"agree": 3, "disagree": 0}, "on_each_pair's_order": {"agree": 3, "disagree": 0}}, "all methods": {"on_each_member's_sign": {"agree": 2, "disagree": 0, "too_close_to_tell": 1}, "on_each_pair's_order": {"agree": 3, "disagree": 0}}, "HSE06-D3(BJ) against r²SCAN+rVV10": {"on_each_member's_sign": {"agree": 3, "disagree": 0}, "on_each_pair's_order": {"agree": 3, "disagree": 0}, "mean_difference": 0.02, "mean_absolute_difference_as_percent_of_the_mean_size": 1.7, "mean_absolute_difference_in_changes_between_members_as_percent_of_their_mean_size": 29.4}, "rev-vdW-DF2 against r²SCAN+rVV10": {"on_each_member's_sign": {"agree": 3, "disagree": 0}, "on_each_pair's_order": {"agree": 3, "disagree": 0}, "mean_difference": 0.237, "mean_absolute_difference_as_percent_of_the_mean_size": 19.6, "mean_absolute_difference_in_changes_between_members_as_percent_of_their_mean_size": 47.1}, "ωB97M-V against r²SCAN+rVV10": {"on_each_member's_sign": {"agree": 3, "disagree": 0}, "on_each_pair's_order": {"agree": 3, "disagree": 0}, "mean_difference": 0.01, "mean_absolute_difference_as_percent_of_the_mean_size": 0.8, "mean_absolute_difference_in_changes_between_members_as_percent_of_their_mean_size": 11.8}, "RPBE against r²SCAN+rVV10": {"on_each_member's_sign": {"agree": 2, "disagree": 0, "too_close_to_tell": 1}, "on_each_pair's_order": {"agree": 3, "disagree": 0}, "mean_difference": 1.08, "mean_absolute_difference_as_percent_of_the_mean_size": 89.0, "mean_absolute_difference_in_changes_between_members_as_percent_of_their_mean_size": 52.9}}}, {"quantity": "the adsorption energy, in eV", "methods_and_checks": ["A model of a step in thermal atomic layer etching. Materials and reagents are varied systematically, so this pair needn't be a known or workable etch. A star marks what is bound to the surface. Each gas is the one written molecule, though some would condense or form dimers, as those of Al and Ga do strongly. Plane-wave PAW DFT on slabs in the DFT code, with no zero-point terms. A learned potential proposed the structures, r²SCAN+rVV10 converged them, and any other method is a single point on those. This sort missed our check against the temperatures at which chlorosilanes begin to exchange Cl for F on fluoride powders, which tests only an order. Over 14 cases, the path's highest point over the free reagent in r²SCAN+rVV10 put 16 of 22 like pairs (73%) in the measured order, where the mark was 75% and chance gives 50%. No other reagent or sort of surface was tested. Si(CH₃)₄, which doesn't react, lay above SiCl₄ on 5 of the 5 fluorides that have both values, where the mark was 5 of 6. No single step's measured barrier was found. RPBE has no dispersion term, so can put a state that dispersion binds, as it does a large adsorbed molecule, far too high. The methods' agreement is therefore also counted without it. A search with twice the effort and another seed led DFT to a highest saddle or a product over 0.1 eV lower in 8 of 28 repeated cases (by up to 1.19 eV), and to another sort of outcome in 3. On bare oxides alone, it found a lower one in 4 of 7. "], "members": [{"member": "AlCl(CH₃)₂", "note": "F* + AlCl(CH₃)₂ → Cl* + AlF(CH₃)₂. The gas is bound as an adduct, by its Al to the surface's F. It's on the prepared surface, which can rebuild to a lower form. Its own record lists a doubt.", "r²SCAN+rVV10": -1.98, "HSE06-D3(BJ)": -2.03, "rev-vdW-DF2": -1.71, "RPBE": -0.91, "ωB97M-V": -1.95}, {"member": "AlCl₂(CH₃)", "note": "F* + AlCl₂(CH₃) → Cl* + AlFCl(CH₃). The gas is bound as an adduct, by its Al to the surface's F. It's on the prepared surface, which can rebuild to a lower form. Its own record lists a doubt.", "r²SCAN+rVV10": -1.95, "HSE06-D3(BJ)": -2.0, "rev-vdW-DF2": -1.66, "RPBE": -0.87, "ωB97M-V": -1.92}, {"member": "AlCl₃", "note": "F* + AlCl₃ → Cl* + AlFCl₂. The gas is bound as an adduct, by its Al to the surface's F. It's on the prepared surface, which can rebuild to a lower form. Its own record lists a doubt.", "r²SCAN+rVV10": -2.01, "HSE06-D3(BJ)": -2.06, "rev-vdW-DF2": -1.7, "RPBE": -0.92, "ωB97M-V": -1.97}], "agreement": {"margin": 0.03, "all methods but RPBE": {"on_each_member's_sign": {"agree": 3, "disagree": 0}, "on_each_pair's_order": {"agree": 1, "disagree": 0, "too_close_to_tell": 2}}, "all methods": {"on_each_member's_sign": {"agree": 3, "disagree": 0}, "on_each_pair's_order": {"agree": 1, "disagree": 0, "too_close_to_tell": 2}}, "HSE06-D3(BJ) against r²SCAN+rVV10": {"on_each_member's_sign": {"agree": 3, "disagree": 0}, "on_each_pair's_order": {"agree": 1, "disagree": 0, "too_close_to_tell": 2}, "mean_difference": -0.05, "mean_absolute_difference_as_percent_of_the_mean_size": 2.5, "mean_absolute_difference_in_changes_between_members_as_percent_of_their_mean_size": 0.0}, "rev-vdW-DF2 against r²SCAN+rVV10": {"on_each_member's_sign": {"agree": 3, "disagree": 0}, "on_each_pair's_order": {"agree": 1, "disagree": 0, "too_close_to_tell": 2}, "mean_difference": 0.29, "mean_absolute_difference_as_percent_of_the_mean_size": 14.6, "mean_absolute_difference_in_changes_between_members_as_percent_of_their_mean_size": 66.7}, "ωB97M-V against r²SCAN+rVV10": {"on_each_member's_sign": {"agree": 3, "disagree": 0}, "on_each_pair's_order": {"agree": 1, "disagree": 0, "too_close_to_tell": 2}, "mean_difference": 0.0333, "mean_absolute_difference_as_percent_of_the_mean_size": 1.7, "mean_absolute_difference_in_changes_between_members_as_percent_of_their_mean_size": 16.7}, "RPBE against r²SCAN+rVV10": {"on_each_member's_sign": {"agree": 3, "disagree": 0}, "on_each_pair's_order": {"agree": 1, "disagree": 0, "too_close_to_tell": 2}, "mean_difference": 1.08, "mean_absolute_difference_as_percent_of_the_mean_size": 54.5, "mean_absolute_difference_in_changes_between_members_as_percent_of_their_mean_size": 33.3}}}, {"quantity": "the reaction energy, in eV", "methods_and_checks": ["A model of a step in thermal atomic layer etching. Materials and reagents are varied systematically, so this pair needn't be a known or workable etch. A star marks what is bound to the surface. Each gas is the one written molecule, though some would condense or form dimers, as those of Al and Ga do strongly. Plane-wave PAW DFT on slabs in the DFT code, with no zero-point terms. A learned potential proposed the structures, r²SCAN+rVV10 converged them, and any other method is a single point on those. This sort missed our check against the temperatures at which chlorosilanes begin to exchange Cl for F on fluoride powders, which tests only an order. Over 14 cases, the path's highest point over the free reagent in r²SCAN+rVV10 put 16 of 22 like pairs (73%) in the measured order, where the mark was 75% and chance gives 50%. No other reagent or sort of surface was tested. Si(CH₃)₄, which doesn't react, lay above SiCl₄ on 5 of the 5 fluorides that have both values, where the mark was 5 of 6. No single step's measured barrier was found. RPBE has no dispersion term, so can put a state that dispersion binds, as it does a large adsorbed molecule, far too high. The methods' agreement is therefore also counted without it. A search with twice the effort and another seed led DFT to a highest saddle or a product over 0.1 eV lower in 8 of 28 repeated cases (by up to 1.19 eV), and to another sort of outcome in 3. On bare oxides alone, it found a lower one in 4 of 7. "], "members": [{"member": "AlCl(CH₃)₂", "note": "F* + AlCl(CH₃)₂ → Cl* + AlF(CH₃)₂. It's on the prepared surface, which can rebuild to a lower form. Its own record lists a doubt.", "r²SCAN+rVV10": 0.02, "HSE06-D3(BJ)": -0.02, "rev-vdW-DF2": 0.0, "RPBE": 0.08, "ωB97M-V": -0.01}, {"member": "AlCl₂(CH₃)", "note": "F* + AlCl₂(CH₃) → Cl* + AlFCl(CH₃). It's on the prepared surface, which can rebuild to a lower form. Its own record lists a doubt.", "r²SCAN+rVV10": -0.01, "HSE06-D3(BJ)": -0.04, "rev-vdW-DF2": -0.02, "RPBE": 0.06, "ωB97M-V": -0.03}, {"member": "AlCl₃", "note": "F* + AlCl₃ → Cl* + AlFCl₂. It's on the prepared surface, which can rebuild to a lower form. Its own record lists a doubt.", "r²SCAN+rVV10": 0.0, "HSE06-D3(BJ)": -0.03, "rev-vdW-DF2": 0.0, "RPBE": 0.07, "ωB97M-V": -0.02}], "agreement": {"margin": 0.03, "all methods but RPBE": {"on_each_member's_sign": {"agree": 0, "disagree": 0, "too_close_to_tell": 3}, "on_each_pair's_order": {"agree": 0, "disagree": 0, "too_close_to_tell": 3}}, "all methods": {"on_each_member's_sign": {"agree": 0, "disagree": 1, "too_close_to_tell": 2}, "on_each_pair's_order": {"agree": 0, "disagree": 0, "too_close_to_tell": 3}}, "HSE06-D3(BJ) against r²SCAN+rVV10": {"on_each_member's_sign": {"agree": 0, "disagree": 0, "too_close_to_tell": 3}, "on_each_pair's_order": {"agree": 0, "disagree": 0, "too_close_to_tell": 3}, "mean_difference": -0.0333, "mean_absolute_difference_as_percent_of_the_mean_size": null, "mean_absolute_difference_in_changes_between_members_as_percent_of_their_mean_size": null}, "rev-vdW-DF2 against r²SCAN+rVV10": {"on_each_member's_sign": {"agree": 0, "disagree": 0, "too_close_to_tell": 3}, "on_each_pair's_order": {"agree": 0, "disagree": 0, "too_close_to_tell": 3}, "mean_difference": -0.01, "mean_absolute_difference_as_percent_of_the_mean_size": null, "mean_absolute_difference_in_changes_between_members_as_percent_of_their_mean_size": null}, "ωB97M-V against r²SCAN+rVV10": {"on_each_member's_sign": {"agree": 0, "disagree": 0, "too_close_to_tell": 3}, "on_each_pair's_order": {"agree": 0, "disagree": 0, "too_close_to_tell": 3}, "mean_difference": -0.0233, "mean_absolute_difference_as_percent_of_the_mean_size": null, "mean_absolute_difference_in_changes_between_members_as_percent_of_their_mean_size": null}, "RPBE against r²SCAN+rVV10": {"on_each_member's_sign": {"agree": 0, "disagree": 0, "too_close_to_tell": 3}, "on_each_pair's_order": {"agree": 0, "disagree": 0, "too_close_to_tell": 3}, "mean_difference": 0.0667, "mean_absolute_difference_as_percent_of_the_mean_size": null, "mean_absolute_difference_in_changes_between_members_as_percent_of_their_mean_size": null}}}]}